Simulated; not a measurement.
{"formula": "LaTi4Se8", "space_group": "R-3m", "property": "relaxed structure and formation energy", "method": {"name": "r²SCAN", "program": "dft", "known_error": "On compounds other than oxides and halides in our tests, it missed measured formation enthalpies by 0.06 eV per atom and volumes by 1.6% on average. Its competing phases and elements may have used any of our builds. Put on one zero, their energies agreed within 0.13 meV per atom in nine of ten, but about one magnetic run in fifty ended in another state."}, "notes": ["A learned potential took the relaxation's first steps, and DFT finished it. No distortion of lower symmetry was looked for, except any that an order of spins or orbitals brings, so the crystal may be unstable against one.", "The hull is built from a list of measured and predicted phases of these elements, in the same method. Most of those were relaxed by a learned potential and then loosely by DFT, which in a few left the potential's cell as it was.", "In our tests the cohesive energies of 22 transition metals missed by 0.4 eV per atom on average, and a compound carries its elements' errors in proportion.", "The states at the Fermi level are averaged over about 0.1 eV.", "A label such as Ti1 counts that element's sites, in the structure's order.", "Our list of phases has no other structure of this formula, so none was compared.", "Without a U, r²SCAN can turn an insulating sulfide or selenide with moments into a metal, as r²SCAN did GaV₄S₈ in our tests, though most such metals had no gap in HSE06 either.", "r²SCAN can give a metal moments that are too large, or that the real one lacks, and can choose the wrong order."], "caution": "Some of these results are doubtful; see the notes after them.", "values": {"formation_energy_eV_per_atom": -1.512, "energy_above_hull_meV_per_atom": 29, "cohesive_energy_eV_per_atom": 4.81, "band_gap_eV": 0.0, "states_at_fermi_level_per_eV_per_atom": 0.53, "unenhanced_sommerfeld_coefficient_mJ_per_K2_per_mol_of_atoms": 1.25, "density_g_per_cm3": 4.9, "volume_Å3_per_atom": 25.08, "magnetic_order": "antiferromagnetic", "kind_of_order_is_decided_in_this_method": false, "net_moment_μB_per_formula_unit": 0.0, "dimensions_of_bonding": 3, "is_polar": false, "nearest_neighbours_Å": {"Ti–Se": 2.56, "La–Se": 2.95}, "neighbours": {"La": "6 Se at 2.95 Å [LaSe₆ octahedron, angles 79 to 101°]", "Ti1": "6 Se at 2.56 Å [TiSe₆ octahedron]", "Ti2": "6 Se (2 at 2.57 and 4 at 2.62 Å) [TiSe₆ octahedron]", "Se1": "3 Ti at 2.57 Å", "Se2": "3 Ti (1 at 2.56 and 2 at 2.62 Å) and 1 La at 2.95 Å"}, "shortest_distances_of_other_pairs_Å": {"Ti–Ti": 3.65}, "lowest_mixture_of_other_formulas": [{"formula": "Ti5Se8", "space_group": "C2/m", "share_of_atoms": 0.719, "formation_energy_eV_per_atom": -1.353, "structure_is_by_analogy": true}, {"formula": "La2Se3", "space_group": "Pnma", "share_of_atoms": 0.192, "formation_energy_eV_per_atom": -2.348, "structure_is_by_analogy": true}, {"formula": "Ti13Se24", "space_group": "P-1", "share_of_atoms": 0.089, "formation_energy_eV_per_atom": -1.317, "structure_is_by_analogy": true}], "energy_above_that_mixture_meV_per_atom": 29}, "structure": {"cell": {"a": 7.309, "c": 21.145}, "sites": [["La", "3a", 0, 0, 0], ["Ti", "3b", 0, 0, 0.5], ["Ti", "9d", 0.5, 0, 0.5], ["Se", "6c", 0, 0, 0.2365], ["Se", "18h", 0.1629, 0.8371, 0.5717]], "relaxed_in": "r²SCAN", "before_relaxation": {"source": "a calculated one from the Alexandria database", "space_group": "R-3m", "cell": {"a": 7.234, "c": 21.372}, "sites": [["La", "3a", 0, 0, 0], ["Ti", "3b", 0, 0, 0.5], ["Ti", "9d", 0.5, 0, 0.5], ["Se", "6c", 0, 0, 0.2372], ["Se", "18h", 0.1622, 0.8378, 0.5724]]}}, "notes_on_the_results": {"notes": ["Through its 6 Se, La shares edges with 6 Ti, and corners with 6 Ti. Through its 6 Se, Ti1 shares edges with 6 Ti, and corners with 6 La. Through its 6 Se, Ti2 shares edges with 2 La and 6 Ti.", "The formation energy is relative to double hcp La, ω-Ti (lower in r²SCAN than its usual form) and trigonal Se.", "The relaxed crystal is itself among the listed phases, one from Alexandria.", "The magnetic order is undecided, since the lowest states are too close to rank with confidence."]}, "run_times": {"relaxation_and_ground_state": ["The learned potential PET-MAD, first guess at the structure, which DFT may not use (13 atoms): 15 s on 4 vCPUs (Intel Xeon).", "r²SCAN single point, 6 runs: from 14 s (13 atoms, 128 k-points, spin-polarised, light settings) to 1.9 min (26 atoms, 50 k-points, spin-polarised, light settings) on 4 vCPUs, summing to 4.8 min.", "r²SCAN single point, 2 runs (26 atoms, 64 k-points, spin-polarised, light settings): 4 s each on one H100 GPU.", "r²SCAN single point, 4 runs (spin-polarised): from 16 s (13 atoms, 400 k-points) to 3.8 min (26 atoms, 200 k-points) on 16 vCPUs (AMD EPYC), summing to 5.7 min.", "r²SCAN relaxation (13 atoms, 5×5×5 k-mesh, spin-polarised, 5 steps): 38 s on 16 vCPUs (AMD EPYC).", "r²SCAN relaxation (26 atoms, 60 k-points, spin-polarised, 5 steps): 6 s on one H100 GPU.", "r²SCAN single point, 2 runs (13 atoms, 100 k-points, spin-polarised, light settings): 4.2 to 10 min each on 4 vCPUs.", "r²SCAN single point, 2 runs (spin-polarised, light settings): 2.5 min (26 atoms, 50 k-points) and 3.3 min (13 atoms, 100 k-points) on 16 vCPUs.", "r²SCAN single point with band energies (26 atoms, 200 k-points, bands at 48 k-points, spin-polarised): 65 s on 16 vCPUs (AMD EPYC).", "Together these used 4.8 vCPU-hours and 14 s of an H100."]}}